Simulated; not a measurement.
{"formula": "Ho4Si2O7S3", "space_group": "I4_1/amd", "property": "effective masses", "method": {"name": "r²SCAN without spin–orbit coupling or phonons, as the bare bands' conductivity masses, averaged over each edge's carriers at 300 K", "program": "Our DFT code and BoltzTraP2 26.3.1", "known_error": "We have no test with 4f electrons in the core, and in our tests against HSE06 with spin–orbit coupling, r²SCAN's mean masses were 8% off for the electrons of 12 semiconductors and 13% off for the holes of nine, which were mostly too light."}, "notes": ["A carrier's mass is the harmonic mean over directions.", "The distance to the next band is the least at one k-point, among the states within 0.1 eV of the edge.", "A density-of-states mass gives the effective density of states at 300 K, and can lie under the conductivity mass where a band isn't parabolic.", "Real 4f levels, which are left out, can lie within the gap, and then take the place of a band edge.", "The remaining notes are on the crystal's structure and ground state.", "Ho is calculated as trivalent, with its 4f electrons held in the core, so their moment and levels are left out. Its PAW file is pslibrary's, regenerated with an added f projector that was set by agreement with VASP.", "The gap in r²SCAN is usually too narrow, but the 4f levels that are left out, above all Pr's and Tb's, can really lie inside a wide gap, and make the real one narrower still."], "structure": {"origin_choice": 2, "cell": {"a": 11.603, "c": 13.541}, "sites": [["Ho", "16g", 0.1723, 0.4223, 0.875], ["Ho", "16h", 0, 0.0135, 0.3406], ["Si", "16h", 0, 0.1246, 0.0959], ["O", "8e", 0, 0.25, 0.1488], ["O", "16h", 0, 0.0166, 0.1737], ["O", "32i", 0.1234, 0.1087, 0.0413], ["S", "4a", 0, 0.75, 0.125], ["S", "4b", 0, 0.25, 0.375], ["S", "16f", 0.3539, 0, 0]], "relaxed_in": "r²SCAN", "starting_structure": "a measured one from the Crystallography Open Database"}, "values": {"electron_mass_mₑ": 1.4, "electron_masses_by_direction_mₑ": {"in the ab plane": 1.9, "along c": 0.97}, "electron_density_of_states_mass_mₑ": 1.5, "effective_density_of_conduction_states_at_300_K_per_cm3": 4.6e+19, "conduction_bottom_at": "Γ", "distance_to_the_next_conduction_band_eV": 0.21, "hole_mass_mₑ": 2.3, "hole_masses_by_direction_mₑ": {"in the ab plane": 2.4, "along c": 2.1}, "hole_density_of_states_mass_mₑ": 1.7, "effective_density_of_valence_states_at_300_K_per_cm3": 5.7e+19, "valence_top_at": "Γ", "distance_to_the_next_valence_band_eV": 0.03}, "ground_state": {"method": "r²SCAN", "program": "our DFT code", "energy_above_hull_meV_per_atom": 0, "magnetic_order_without_4f_moments": "none"}, "run_times": {"this_property": ["Our DFT code, r²SCAN single point with band energies, 5 runs (64 atoms, 16 k-points): from 21 s (bands at 12 k-points) to 5.5 min (bands at 320 k-points) on 16 vCPUs (AMD EPYC), summing to 11 min.", "BoltzTraP2, band interpolation and Boltzmann transport (64 atoms, 7 bands, 120 irreducible k-points): 2 s on 4 vCPUs (AMD EPYC).", "Together these used 2.8 vCPU-hours."]}}